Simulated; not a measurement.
{"formula": "NiTi3V2(PO4)6", "space_group": "R3", "property": "electric field gradients and quadrupole couplings", "method": {"name": "r²SCAN+U (U = 2.4 eV on Ni, 1.4 eV on Ti and 1 eV on V)", "program": "our DFT code", "known_error": "In our tests on 74 crystals, none a known magnet or with a U, 83 quadrupole couplings lay typically 10% from the measured ones, but small ones can be far off, and in four salts with nearly degenerate d orbitals Fe's Mössbauer splittings were mostly 1.6 to 3 times too large."}, "notes": ["The gradients are for atoms at rest. Vzz is the tensor's principal value of largest size. A coupling is the size of eQVzz/h, for the isotope's tabulated quadrupole moment Q (Stone, IAEA, INDC(NDS)-0833, 2021). A site's number counts its element's sites in the structure's order.", "The gradient at Ni is less sure than the known error says. In our repeats of gradients over 0.3 × 10²¹ V/m² that passed our other checks, our DFT code's and VASP's sizes differed by over a quarter at 17 of 48 sites of Ni and 12 of 44 of Ir, against 4% of all others.", "The gradients are those of the magnetic state, whose order, uneven filling of the orbitals or slight distortion can give a site a gradient or an asymmetry that the structure's symmetry forbids. Where it makes a site's atoms differ, the largest is given. An NQR line leaves out the hyperfine field of that order, which would split it.", "The remaining notes are on the crystal's structure and ground state.", "In our tests on oxides, the gap in r²SCAN with a U missed measured ones by 0.5 eV on average, and was about as often too wide as too narrow.", "r²SCAN+U can choose the wrong magnetic order, or give one to a crystal that really has none."], "caution": "The crystal's structure or ground state is in some doubt; see the notes after the results.", "values": {"sites": {"Ni": {"Vzz_1e21_V_per_m2": 0.54, "asymmetry": 0.0, "isotope": "61Ni", "quadrupole_coupling_size_MHz": 2.12, "highest_NQR_line_MHz": 1.06}, "Ti1": {"Vzz_1e21_V_per_m2": -0.018, "asymmetry": 0.0, "isotope": "49Ti", "quadrupole_coupling_size_MHz": 0.105, "highest_NQR_line_MHz": 0.023}, "Ti2": {"Vzz_1e21_V_per_m2": 0.33, "asymmetry": 0.0, "isotope": "49Ti", "quadrupole_coupling_size_MHz": 1.96, "highest_NQR_line_MHz": 0.419}, "Ti3": {"Vzz_1e21_V_per_m2": -0.032, "asymmetry": 0.0, "isotope": "49Ti", "quadrupole_coupling_size_MHz": 0.192, "highest_NQR_line_MHz": 0.041}, "V1": {"Vzz_1e21_V_per_m2": -1.05, "asymmetry": 0.0, "Vzz_axis": "along c", "isotope": "51V", "quadrupole_coupling_size_MHz": 1.32, "highest_NQR_line_MHz": 0.283}, "V2": {"Vzz_1e21_V_per_m2": -0.47, "asymmetry": 0.0, "Vzz_axis": "along c", "isotope": "51V", "quadrupole_coupling_size_MHz": 0.591, "highest_NQR_line_MHz": 0.127}, "P1": {"Vzz_1e21_V_per_m2": -3.53, "asymmetry": 0.23}, "P2": {"Vzz_1e21_V_per_m2": -2.43, "asymmetry": 0.68}, "O1": {"Vzz_1e21_V_per_m2": 9.94, "asymmetry": 0.1, "isotope": "17O", "quadrupole_coupling_size_MHz": 6.15, "highest_NQR_line_MHz": 1.84}, "O2": {"Vzz_1e21_V_per_m2": 9.77, "asymmetry": 0.04, "isotope": "17O", "quadrupole_coupling_size_MHz": 6.05, "highest_NQR_line_MHz": 1.81}, "O3": {"Vzz_1e21_V_per_m2": 9.44, "asymmetry": 0.18, "isotope": "17O", "quadrupole_coupling_size_MHz": 5.84, "highest_NQR_line_MHz": 1.74}, "O4": {"Vzz_1e21_V_per_m2": 9.5, "asymmetry": 0.68, "isotope": "17O", "quadrupole_coupling_size_MHz": 5.88, "highest_NQR_line_MHz": 1.64}, "O5": {"Vzz_1e21_V_per_m2": 9.52, "asymmetry": 0.59, "isotope": "17O", "quadrupole_coupling_size_MHz": 5.89, "highest_NQR_line_MHz": 1.67}, "O6": {"Vzz_1e21_V_per_m2": 9.53, "asymmetry": 0.05, "isotope": "17O", "quadrupole_coupling_size_MHz": 5.9, "highest_NQR_line_MHz": 1.77}, "O7": {"Vzz_1e21_V_per_m2": 9.59, "asymmetry": 0.56, "isotope": "17O", "quadrupole_coupling_size_MHz": 5.93, "highest_NQR_line_MHz": 1.69}, "O8": {"Vzz_1e21_V_per_m2": 9.69, "asymmetry": 0.51, "isotope": "17O", "quadrupole_coupling_size_MHz": 6.0, "highest_NQR_line_MHz": 1.72}}}, "structure": {"cell": {"a": 8.565, "c": 20.625}, "sites": [["Ni", "3a", 0, 0, -0.0009], ["Ti", "3a", 0, 0, 0.2132], ["Ti", "3a", 0, 0, 0.5037], ["Ti", "3a", 0, 0, 0.7162], ["V", "3a", 0, 0, 0.36], ["V", "3a", 0, 0, 0.8589], ["P", "9b", 0.0405, 0.3741, 0.7728], ["P", "9b", 0.0399, 0.6681, 0.2755], ["O", "9b", 0.0018, 0.8097, 0.6698], ["O", "9b", 0.0044, 0.1906, 0.1674], ["O", "9b", 0.0036, 0.2043, 0.0449], ["O", "9b", 0.0184, 0.8365, 0.2824], ["O", "9b", 0.0224, 0.1851, 0.7823], ["O", "9b", 0.159, 0.6908, 0.2166], ["O", "9b", 0.1635, 0.4888, 0.1049], ["O", "9b", 0.1664, 0.6924, 0.5976]], "relaxed_in": "r²SCAN+U (U = 2.4 eV on Ni, 1.4 eV on Ti and 1 eV on V)", "starting_structure": "a calculated one from the Alexandria database"}, "ground_state": {"method": "r²SCAN+U", "program": "our DFT code", "energy_above_hull_meV_per_atom": 28, "magnetic_order": "ferromagnetic", "kind_of_order_is_decided_in_this_method": false}, "notes_on_the_results": {"notes": ["By Löwdin's projections, V1's d orbitals hold 3.44 electrons, and dxy + dx²−y² − (dxz + dyz)/2 − dz² is +0.17, with z along the axis of Vzz; V2's d orbitals hold 3.43 electrons, and dxy + dx²−y² − (dxz + dyz)/2 − dz² is +0.15, with z along the axis of Vzz. These counts move charge from anions to cations, so they compare only between sites with like neighbours, and to about 0.03 electron. A positive imbalance makes Vzz more positive, but uneven p orbitals, which aren't counted, often outweigh it.", "The remaining notes are on the crystal's structure and ground state.", "The lowest calculated mixture of competing phases rests on the fitted energy of Ni, with which that metal's compounds are usually off by 0.1 eV for each of its atoms, and seldom by over 0.3. Alloys and other metal-rich compounds of Ni are left out in r²SCAN+U, and one of them might lower the mixture.", "The magnetic order is undecided, since the lowest states are too close to rank with confidence."]}, "run_times": {"this_property": ["Our DFT code, r²SCAN+U single point with electric field gradients (36 atoms, 98 k-points, spin-polarised): 81 s on 16 vCPUs (AMD EPYC).", "Our DFT code, r²SCAN+U single point (36 atoms, 98 k-points, spin-polarised): 1.7 min on 16 vCPUs (AMD EPYC).", "Together these used 48 vCPU-minutes."]}}